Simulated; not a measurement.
{"material": "amorphous SiO₂/largely crystalline HfO₂ with an oxide layer of 50% In and 50% Na", "family": "dipole layers between amorphous silica and largely crystalline hafnia", "design": {"dopant": "Na", "codopant": "In", "share": 50}, "added_cations_1e14_per_cm2": {"In": 3.63, "Na": 3.63}, "method": "Learned potentials made this structure. NEP89 quenched the two films, and PET-MAD relaxed them, and then, with every mass set to 25 u, melted the middle of the stack at 5000 K, held it at 3200 K for 4.5 ps, cooled it to 1400 K in 9 ps and then to 100 K, and relaxed it. r²SCAN at 500 eV (PAW, Γ point, dipole correction) then relaxed it for up to 12 steps, towards 0.12 eV/Å. Atoms tagged 0 stayed where the potentials put them, and those tagged 2 moved as one body. The undoped stacks' and crystalline oxides' values were calculated beforehand in the DFT code, with the same PAW files. A threshold shift is the vacuum step of a blank, which is the same stack with a layer of HfO₂, less this stack's.", "check_against_measurements": "This method missed its check: for six elements, differences between mean shifts were 0.32 V off, where 0.25 was allowed and predicting no change gives 0.44. That supports a large change's direction, and not its size. The other quantities are unchecked. No measured shift was compared for In. No measured shift was compared for Na.", "limits": "There is no silicon channel, gate metal or fixed charge, and the layer was put at the interface by hand. The potentials have no explicit long-range electrostatics. PET-MAD's energies favour large dipoles more than r²SCAN's do, so it probably exaggerates differences between layers. The slab's free faces can set its gap. The melt's height is fixed by an assumed volume for each oxide, which the added thickness mostly repeats.", "note": "This is one small glass. Its step scatters from glass to glass by 0.6 to 1.2 V, depending on the layer, so only the mean of many is a prediction. A state's shares are as the DFT code divides it among the atoms, and another division would give other shares.", "zero_of_the_shifts": "The blank only adds HfO₂ to HfO₂, which should shift nothing, yet its vacuum step lies 0.26 ± 0.05 V from that of the stack with no layer, for an unknown cause. So the zero of these shifts is unsure by about that much, and those from the blank were mostly more negative than the measured ones.", "threshold_shift_of_all_cells_V": {"mean": -0.918, "standard_error": 0.085, "cells": 128, "mean_from_the_stack_with_no_layer": -0.653}, "r2SCAN": {"vacuum_step_hafnia_less_silica_eV": -1.677, "slab_gap_eV": 1.972, "highest_filled_state_shares": {"Si": 0.06, "O": 0.93, "Hf": 0.0, "Na": 0.01, "In": 0.0}, "lowest_empty_state_shares": {"Si": 0.01, "O": 0.5, "Hf": 0.08, "Na": 0.02, "In": 0.38}, "threshold_shift_V": 0.149, "largest_force_left_eV_per_angstrom": 0.08, "dopants": {"In": {"effective_coordination_number": 4.33, "oxygen_bond_angstrom": 2.097, "share_of_its_oxygens_on_Si": 0.31, "share_of_its_oxygens_on_Hf": 0.69}, "Na": {"effective_coordination_number": 4.34, "oxygen_bond_angstrom": 2.418, "share_of_its_oxygens_on_Si": 0.6, "share_of_its_oxygens_on_Hf": 0.45}}, "Si_O_Si_bridges": 43, "oxygens_on_one_Si": 10, "O_O_bonds": 0}, "structure_from_the_learned_potentials": {"cell_angstrom": [10.5, 10.5, 28.0], "elements": "Si O O O O O O O O O Si O Si O O Si Si Si O O O O Si O O O O O Si O O Si O O O Si Si O O O O O O O O Si O Si O O Si Si Si O Si Si Si Si O O Si O O Si O O O Si O O Si O O O Hf Hf Hf O O Hf Hf O O O O Hf O O O Hf O O Hf O O O Hf O O Hf Hf Hf O Hf O O O O Hf O Hf O O O Hf Hf O O O O Hf O Hf O Hf O O O O Hf O O O O O O O Hf O O O O Hf Hf Na Na In In O O O O O In O O Na O In Na", "tags": "1011111110001011000010010010010011111100010010001011111110001100110001112112111111112222111212121212212112212222211121222121221212221121112112221111111111111111", "positions_angstrom": [[5.148, 3.614, 11.012], [1.604, 3.578, 8.446], [8.762, 1.702, 9.533], [8.105, 2.033, 12.058], [8.452, 4.208, 10.444], [8.332, 9.658, 9.609], [8.117, 10.114, 13.479], [3.674, 3.435, 10.354], [6.845, 8.509, 11.491], [5.848, 6.997, 8.809], [1.526, 3.075, 6.913], [8.261, 9.441, 5.182], [7.956, 2.746, 10.524], [1.726, 1.472, 6.848], [8.227, 7.026, 9.657], [0.36, 8.674, 11.714], [8.939, 3.014, 5.828], [4.393, 4.19, 6.855], [9.164, 0.213, 7.305], [5.529, 4.785, 5.797], [5.059, 0.227, 10.591], [5.599, 0.946, 6.011], [9.341, 0.075, 5.687], [0.322, 9.436, 13.121], [7.541, 5.536, 7.366], [2.897, 3.779, 6.25], [1.573, 7.589, 11.821], [0.413, 10.182, 5.426], [8.28, 0.438, 8.625], [9.982, 3.797, 12.636], [4.138, 5.215, 8.088], [7.196, 8.347, 5.814], [1.095, 5.241, 10.875], [5.578, 5.106, 10.498], [3.029, 9.204, 9.811], [9.658, 10.308, 13.894], [1.561, 8.954, 9.204], [5.047, 3.604, 12.647], [1.435, 9.415, 7.666], [3.192, 10.084, 5.777], [8.231, 4.339, 5.125], [1.92, 4.126, 13.145], [5.116, 2.912, 7.551], [6.744, 0.899, 8.34], [8.595, 2.719, 14.65], [7.1, 5.345, 5.807], [7.702, 2.66, 6.852], [7.386, 6.855, 8.31], [1.249, 7.351, 9.248], [7.171, 6.848, 5.126], [2.352, 2.737, 9.707], [4.738, 5.972, 9.397], [0.917, 4.007, 11.899], [6.288, 2.627, 10.461], [3.976, 10.495, 9.498], [9.184, 2.484, 13.186], [8.146, 8.386, 10.581], [1.708, 10.411, 6.409], [7.702, 8.119, 7.344], [9.097, 1.572, 5.036], [5.346, 4.096, 14.17], [5.588, 2.862, 15.267], [4.488, 10.1, 8.006], [6.295, 1.896, 7.149], [0.598, 9.608, 10.377], [4.725, 0.589, 13.325], [5.653, 8.899, 5.832], [4.717, 10.113, 6.397], [10.487, 3.394, 6.339], [2.856, 1.239, 9.353], [1.889, 6.602, 10.546], [3.469, 6.464, 10.274], [4.924, 6.013, 22.964], [1.325, 6.03, 19.169], [8.138, 4.317, 18.834], [6.363, 9.516, 21.437], [3.928, 0.558, 15.057], [6.512, 2.562, 19.247], [4.248, 3.937, 17.757], [2.515, 0.638, 18.76], [8.067, 7.73, 18.784], [6.644, 5.099, 14.101], [2.695, 2.248, 15.071], [4.116, 1.067, 17.405], [2.482, 6.015, 22.912], [1.112, 2.515, 21.432], [10.175, 9.515, 22.963], [5.248, 0.766, 21.146], [4.034, 7.55, 17.039], [0.207, 6.063, 17.377], [9.249, 5.987, 19.017], [10.497, 7.765, 21.149], [0.076, 9.456, 17.256], [5.249, 7.764, 21.15], [1.434, 7.907, 17.267], [10.498, 4.266, 21.147], [5.446, 9.485, 17.592], [2.482, 2.516, 22.905], [6.685, 9.51, 19.331], [9.029, 4.264, 22.54], [6.366, 2.515, 21.442], [2.632, 4.358, 18.837], [10.175, 6.015, 22.963], [2.757, 7.764, 18.858], [3.828, 6.069, 19.188], [5.248, 4.264, 21.149], [2.524, 0.763, 20.95], [9.394, 7.639, 17.133], [1.114, 6.016, 21.437], [2.482, 9.519, 22.91], [3.776, 4.263, 22.538], [7.733, 2.518, 22.919], [7.776, 4.261, 20.956], [2.608, 9.61, 14.934], [5.588, 2.513, 17.303], [2.333, 4.194, 15.07], [7.776, 0.77, 20.956], [1.821, 2.51, 19.281], [7.775, 7.765, 20.955], [4.923, 9.514, 22.961], [3.776, 0.763, 22.535], [9.122, 9.727, 18.599], [6.363, 6.014, 21.439], [6.741, 6.012, 19.318], [3.777, 7.763, 22.539], [7.733, 9.518, 22.91], [6.768, 0.755, 17.335], [2.526, 4.267, 20.951], [1.339, 9.456, 19.317], [9.028, 7.764, 22.539], [10.177, 2.514, 22.96], [10.497, 0.764, 21.145], [5.351, 9.764, 15.679], [4.119, 4.981, 14.822], [4.924, 2.512, 22.964], [9.389, 4.622, 16.863], [1.296, 2.686, 10.977], [7.956, 0.869, 18.92], [7.733, 6.016, 22.912], [3.864, 9.468, 18.877], [1.575, 4.346, 17.111], [2.526, 7.765, 20.955], [1.113, 9.515, 21.436], [9.029, 0.764, 22.54], [0.129, 2.536, 17.046], [1.999, 1.213, 12.726], [2.616, 7.697, 15.435], [7.957, 4.412, 15.46], [10.262, 1.285, 13.456], [1.339, 6.11, 15.355], [1.202, 0.594, 17.312], [6.786, 4.366, 17.232], [9.788, 9.961, 15.485], [6.296, 10.395, 12.22], [9.403, 8.018, 11.555], [6.649, 7.79, 17.35], [7.596, 5.764, 11.661], [9.074, 2.506, 18.699], [5.332, 5.973, 17.725], [7.502, 8.901, 15.304]]}, "structure_after_r2SCAN": {"cell_angstrom": [10.5, 10.5, 28.0], "elements": "Si O O O O O O O O O Si O Si O O Si Si Si O O O O Si O O O O O Si O O Si O O O Si Si O O O O O O O O Si O Si O O Si Si Si O Si Si Si Si O O Si O O Si O O O Si O O Si O O O Hf Hf Hf O O Hf Hf O O O O Hf O O O Hf O O Hf O O O Hf O O Hf Hf Hf O Hf O O O O Hf O Hf O O O Hf Hf O O O O Hf O Hf O Hf O O O O Hf O O O O O O O Hf O O O O Hf Hf Na Na In In O O O O O In O O Na O In Na", "tags": "1011111110001011000010010010010011111100010010001011111110001100110001112112111111112222111212121212212112212222211121222121221212221121112112221111111111111111", "positions_angstrom": [[5.262, 3.591, 10.92], [1.604, 3.578, 8.446], [8.83, 1.668, 9.53], [8.257, 2.172, 12.057], [8.597, 4.222, 10.313], [8.32, 9.668, 9.628], [8.334, 10.207, 13.312], [3.791, 3.401, 10.264], [6.858, 8.564, 11.527], [5.848, 6.997, 8.809], [1.526, 3.075, 6.913], [8.261, 9.441, 5.182], [8.088, 2.78, 10.484], [1.726, 1.472, 6.848], [8.224, 7.043, 9.658], [0.366, 8.578, 11.669], [8.939, 3.014, 5.828], [4.393, 4.19, 6.855], [9.164, 0.213, 7.305], [5.529, 4.785, 5.797], [5.072, 0.223, 10.567], [5.599, 0.946, 6.011], [9.341, 0.075, 5.687], [0.458, 9.39, 13.049], [7.541, 5.536, 7.366], [2.897, 3.779, 6.25], [1.57, 7.494, 11.752], [0.413, 10.182, 5.426], [8.28, 0.438, 8.625], [10.188, 3.891, 12.628], [4.138, 5.215, 8.088], [7.196, 8.347, 5.814], [1.169, 5.182, 10.689], [5.704, 5.056, 10.371], [3.027, 9.227, 9.847], [9.862, 10.398, 13.754], [1.592, 8.924, 9.177], [5.19, 3.72, 12.538], [1.435, 9.415, 7.666], [3.192, 10.084, 5.777], [8.231, 4.339, 5.125], [2.156, 4.429, 12.986], [5.116, 2.912, 7.551], [6.744, 0.899, 8.34], [8.98, 2.725, 14.648], [7.1, 5.345, 5.807], [7.702, 2.66, 6.852], [7.386, 6.855, 8.31], [1.373, 7.312, 9.157], [7.171, 6.848, 5.126], [2.414, 2.743, 9.681], [4.777, 5.948, 9.379], [1.104, 4.062, 11.844], [6.424, 2.58, 10.452], [3.983, 10.497, 9.482], [9.428, 2.532, 13.117], [8.139, 8.392, 10.593], [1.708, 10.411, 6.409], [7.702, 8.119, 7.344], [9.097, 1.572, 5.036], [5.701, 4.226, 13.978], [5.94, 2.994, 15.05], [4.488, 10.1, 8.006], [6.295, 1.896, 7.149], [0.577, 9.513, 10.335], [4.998, 0.959, 13.136], [5.653, 8.899, 5.832], [4.717, 10.113, 6.397], [10.487, 3.394, 6.339], [2.857, 1.225, 9.337], [1.961, 6.554, 10.466], [3.559, 6.447, 10.314], [5.436, 6.264, 22.681], [1.796, 6.305, 18.898], [8.611, 4.556, 18.534], [6.875, 9.768, 21.154], [4.209, 0.896, 14.857], [7.009, 2.806, 18.984], [4.713, 4.157, 17.554], [2.95, 0.902, 18.479], [8.514, 7.976, 18.502], [7.063, 5.122, 13.782], [3.009, 2.578, 14.953], [4.535, 1.346, 17.168], [2.994, 6.266, 22.63], [1.624, 2.767, 21.149], [10.687, 9.766, 22.681], [5.76, 1.017, 20.863], [4.457, 7.787, 16.744], [0.672, 6.328, 17.094], [9.712, 6.21, 18.739], [11.009, 8.017, 20.866], [0.499, 9.704, 17.03], [5.761, 8.015, 20.868], [1.879, 8.189, 16.992], [11.01, 4.517, 20.865], [5.887, 9.747, 17.315], [2.994, 2.767, 22.622], [7.149, 9.741, 19.055], [9.541, 4.515, 22.258], [6.878, 2.766, 21.159], [3.079, 4.607, 18.566], [10.687, 6.266, 22.681], [3.221, 8.015, 18.57], [4.297, 6.327, 18.898], [5.76, 4.515, 20.867], [3.036, 1.014, 20.667], [9.841, 7.892, 16.895], [1.626, 6.267, 21.155], [2.994, 9.77, 22.628], [4.288, 4.514, 22.255], [8.245, 2.769, 22.637], [8.288, 4.512, 20.674], [2.906, 9.925, 14.544], [6.04, 2.738, 17.072], [2.739, 4.516, 14.856], [8.288, 1.022, 20.674], [2.275, 2.761, 19.022], [8.287, 8.016, 20.673], [5.435, 9.765, 22.678], [4.288, 1.014, 22.253], [9.588, 9.967, 18.404], [6.875, 6.265, 21.157], [7.203, 6.252, 19.016], [4.289, 8.015, 22.256], [8.245, 9.77, 22.628], [7.189, 0.971, 17.079], [3.038, 4.518, 20.668], [1.806, 9.71, 19.045], [9.54, 8.016, 22.257], [10.689, 2.765, 22.678], [11.009, 1.016, 20.863], [5.619, 10.016, 15.418], [4.581, 5.212, 14.664], [5.436, 2.764, 22.681], [9.84, 4.922, 16.527], [1.45, 2.681, 11.015], [8.426, 1.116, 18.631], [8.245, 6.267, 22.63], [4.318, 9.723, 18.592], [2.003, 4.613, 16.865], [3.038, 8.016, 20.672], [1.625, 9.766, 21.153], [9.541, 1.016, 22.257], [0.517, 2.71, 16.508], [2.181, 0.636, 12.336], [3.037, 8.03, 15.151], [8.422, 4.579, 15.158], [10.503, 1.31, 13.198], [1.762, 6.417, 15.123], [1.66, 0.824, 17.013], [7.238, 4.585, 16.928], [10.047, 10.215, 15.351], [6.474, 10.554, 12.088], [9.385, 7.972, 11.58], [7.084, 8.045, 17.057], [7.765, 5.726, 11.579], [9.532, 2.744, 18.324], [5.777, 6.204, 17.422], [7.647, 8.853, 14.927]]}, "run_times": ["melt and quench of 2 cells with the learned potential PET-MAD, 64 runs (160 atoms): 1,886 to 6,805 s each on 4 vCPUs (AMD EPYC, Intel Xeon).", "r²SCAN relaxation, 128 runs (160 atoms): 115 to 591 s each on 16 vCPUs (AMD EPYC, Intel Xeon).", "HSE06 single point, 4 runs (160 atoms): 429 to 851 s each on 16 vCPUs (AMD EPYC, Intel Xeon)."]}